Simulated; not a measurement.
{"formula": "LaRh6Ge3As", "space_group": "P-6m2", "property": "relaxed structure and formation energy", "method": {"name": "r²SCAN", "program": "dft", "known_error": "On alloys and other crystals with few anions or none in our tests, it missed measured formation enthalpies by 0.05 eV per atom and volumes by 1.5% on average. Its competing phases and elements may have used any of our builds. Put on one zero, their energies agreed within 0.13 meV per atom in nine of ten, but about one magnetic run in fifty ended in another state."}, "notes": ["A learned potential took the relaxation's first steps, and DFT finished it. No distortion of lower symmetry was looked for, except any that an order of spins or orbitals brings, so the crystal may be unstable against one.", "The hull is built from a list of measured and predicted phases of these elements, in the same method. Most of those were relaxed by a learned potential and then loosely by DFT, which in a few left the potential's cell as it was.", "In our tests the cohesive energies of 22 transition metals missed by 0.4 eV per atom on average, and a compound carries its elements' errors in proportion.", "The states at the Fermi level are averaged over about 0.1 eV.", "A label such as Rh1 counts that element's sites, in the structure's order.", "Our list of phases has no other structure of this formula, so none was compared."], "values": {"formation_energy_eV_per_atom": -0.778, "energy_above_hull_meV_per_atom": 8, "cohesive_energy_eV_per_atom": 5.42, "band_gap_eV": 0.0, "states_at_fermi_level_per_eV_per_atom": 0.31, "unenhanced_sommerfeld_coefficient_mJ_per_K2_per_mol_of_atoms": 0.73, "density_g_per_cm3": 10.03, "volume_Å3_per_atom": 15.78, "magnetic_order": "none", "dimensions_of_bonding": 3, "is_polar": false, "nearest_neighbours_Å": {"Rh–As": 2.47, "Rh–Ge": 2.49, "La–Ge": 3.15}, "neighbours": {"La": "6 Ge at 3.15 Å, 12 Rh (6 at 3.17 and 6 at 3.61 Å) and 2 La at 3.89 Å", "Rh1": "1 As at 2.47 Å, 4 Ge at 2.57 Å, 6 Rh (2 at 2.90 and 4 at 2.92 Å) and 2 La at 3.61 Å", "Rh2": "2 Ge at 2.49 Å, 2 As at 2.55 Å, 6 Rh (2 at 2.84 and 4 at 2.92 Å) and 2 La at 3.17 Å", "Ge": "6 Rh (2 at 2.49 and 4 at 2.57 Å), 2 Ge at 2.90 Å and 2 La at 3.15 Å", "As": "9 Rh (3 at 2.47 and 6 at 2.55 Å) [AsRh₉ tricapped trigonal prism]"}, "lowest_mixture_of_other_formulas": [{"formula": "LaRh6Ge4", "space_group": "P-6m2", "share_of_atoms": 0.667, "formation_energy_eV_per_atom": -0.785, "structure_is_from": "the Materials Project"}, {"formula": "LaRh6GeAs3", "space_group": "P-6m2", "share_of_atoms": 0.333, "formation_energy_eV_per_atom": -0.787, "structure_is_from": "OQMD"}], "energy_above_that_mixture_meV_per_atom": 8}, "structure": {"cell": {"a": 7.175, "c": 3.894}, "sites": [["La", "1a", 0, 0, 0], ["Rh", "3j", 0.5319, 0.4681, 0], ["Rh", "3k", 0.2014, 0.7986, 0.5], ["Ge", "3k", 0.8012, 0.1988, 0.5], ["As", "1c", "1/3", "2/3", 0]], "relaxed_in": "r²SCAN", "before_relaxation": {"source": "a calculated one from the Open Quantum Materials Database", "space_group": "P-6m2", "cell": {"a": 7.245, "c": 3.911}, "sites": [["La", "1a", 0, 0, 0], ["Rh", "3j", 0.5324, 0.4676, 0], ["Rh", "3k", 0.201, 0.799, 0.5], ["Ge", "3k", 0.802, 0.198, 0.5], ["As", "1c", "1/3", "2/3", 0]]}}, "notes_on_the_results": {"notes": ["The formation energy is relative to double hcp La, fcc Rh, diamond Ge and black As (not its usual form).", "No lower state came from starting with parallel spins."]}, "run_times": {"relaxation_and_ground_state": ["The learned potential PET-MAD, first guess at the structure, which DFT may not use (11 atoms): 11 s on 4 vCPUs (Intel Xeon).", "r²SCAN single point, 5 runs (11 atoms): from 12 s (225 k-points, light settings) to 25 s (637 k-points) on 4 vCPUs (AMD EPYC), summing to 1.7 min.", "r²SCAN relaxation (11 atoms, 270 k-points, 5 steps): 11 s on 16 vCPUs (AMD EPYC).", "r²SCAN single point with band energies (11 atoms, 360 k-points, bands at 128 k-points): 14 s on 16 vCPUs (AMD EPYC).", "Together these used 14 vCPU-minutes."]}}